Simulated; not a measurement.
{"material": "amorphous Ta₃₈Ga₃₇Ti₂₅ oxide", "family": "optical oxide films and glasses", "design": {"base": "Ti", "second": "Ta", "second_percent": 38, "third": "Ga", "third_percent": 37, "fourth": null, "fourth_percent": 0}, "nominal_atomic_percent": {"Ga": 12.31, "O": 66.72, "Ta": 12.65, "Ti": 8.32}, "method": "One cell of this glass, which learned potentials quenched from the melt and DFT then relaxed. One cell's values scatter about the glass's. Springs kept the hot anions from pairing. So fast a quench leaves more disorder than a real glass has, and the composition may really crystallise or unmix. VASP then calculated the cells in r²SCAN+rVV10 at one k-point, without spin. A learned potential proposes how the ions follow a strain or a field, and directions in which it slides are pinned. That can leave one cell's modulus a fifth too high. The moduli are Voigt's averages, an upper bound. Neighbours are counted within 1.32 times the cation's usual distance to its three nearest anions, and their means are over the cations. The mean bond length averages each kind of bond's median. The formation energy is from the elements' crystals and molecules, with no correction. The electrons' responses are plain r²SCAN's. The spectrum is of independent electrons on a finer mesh, with the empty bands raised by HSE06's shift. Tauc's line is fitted where α is 30,000 to 200,000 per cm, and no gap is given where it ends well below the cells' lowest transitions. The index is at 633 nm, from ε∞ in a finite field, with that spectrum's dispersion.", "check_against_measurements": {"summary": "Against measurements on dense films and bulk glasses of oxides and oxynitrides, this method's mean error, and its root-mean-square error in a change, were: density 1% low and 5% (45 cases); Young's modulus 18% low and 21% (29 cases); index 1% high and 3% (34 cases); dielectric constant κ 3% low and 37% (76 cases); Tauc gap 13% low and 23% (31 cases, and 1 with no value). Over amorphous materials of all sorts, they were 1% high and 2% for 50 bond lengths, and 1% high and 13% for 53 coordination numbers. No formation energy or thermal conductivity was compared.", "properties": {"density": {"bar": "met", "least_change_taken_as_resolved": "12%"}, "Young's modulus": {"bar": "missed, with an error in a change of 21% (23% among films), against a bar of 11% and 64% for predicting no change", "least_change_taken_as_resolved": "26%"}, "refractive index": {"bar": "missed, with an error in a change of 4.1% among films, against a bar of 3.5% and 19% for predicting no change", "least_change_taken_as_resolved": "7%"}, "dielectric constant κ": {"bar": "missed, with an error in a change of 37% (45% among films), against a bar of 15% and 90% for predicting no change", "least_change_taken_as_resolved": "57%"}, "Tauc gap": {"bar": "missed, with an error in a change of 23%, against a bar of 9% and 39% for predicting no change", "least_change_taken_as_resolved": "26%"}, "mean bond length": {"bar": "missed, with an error in a change of 2.7% among films, against a bar of 2% and 22% for predicting no change", "least_change_taken_as_resolved": "4%"}, "mean coordination number": {"bar": "missed, with an error in a change of 13% (15% among films), against a bar of 10% and 69% for predicting no change", "least_change_taken_as_resolved": "17%"}}}, "atoms_in_the_cell": {"Ga": 12, "O": 64, "Ta": 12, "Ti": 8}, "density_g_per_cm3": 5.666, "youngs_modulus_gpa": 86.956, "mean_coordination": 4.969, "mean_bond_length_angstrom": 1.912, "formation_energy_ev_per_atom": -2.734, "static_dielectric_constant": 13.263, "refractive_index": 2.025, "tauc_gap_ev": 4.626, "bulk_modulus_gpa": 71.523, "shear_modulus_gpa": 33.512, "electronic_dielectric_constant": 3.942, "hse06_gap_between_levels_at_gamma_ev": 4.292, "failures": [], "structure_from_the_learned_potential": {"cubic_cell_side_angstrom": 10.884, "positions_angstrom": {"Ga": [[4.046, 6.107, 3.878], [6.1, 0.418, 5.21], [3.481, 0.995, 3.221], [0.157, 1.08, 7.059], [8.871, 5.036, 3.112], [6.205, 8.94, 6.816], [6.79, 2.84, 7.169], [2.574, 9.103, 3.37], [10.786, 0.984, 10.359], [5.13, 0.571, 8.187], [2.45, 2.55, 8.435], [7.752, 0.318, 2.595]], "O": [[6.46, 1.032, 6.954], [8.79, 6.523, 2.106], [1.024, 6.901, 5.29], [6.798, 3.228, 10.453], [10.4, 1.441, 3.898], [8.227, 5.34, 4.775], [9.195, 10.124, 2.965], [4.923, 5.539, 9.57], [6.615, 9.596, 5.188], [8.302, 3.421, 7.951], [0.055, 9.742, 4.932], [9.772, 5.652, 6.886], [4.506, 2.668, 3.274], [4.688, 4.028, 1.0], [6.452, 3.38, 5.494], [2.906, 5.093, 2.862], [4.218, 0.55, 4.938], [1.534, 3.815, 0.786], [4.639, 9.865, 7.297], [9.918, 10.305, 9.884], [8.932, 4.785, 0.164], [1.185, 8.462, 10.273], [6.607, 7.471, 2.993], [2.912, 10.323, 10.067], [7.302, 9.473, 8.282], [7.895, 1.276, 1.093], [5.264, 9.154, 0.26], [9.984, 2.562, 0.046], [3.476, 1.461, 1.335], [10.46, 4.134, 3.208], [7.71, 3.681, 2.446], [2.02, 2.557, 3.309], [9.852, 8.27, 6.904], [2.455, 4.238, 7.7], [2.556, 9.171, 5.33], [10.457, 2.747, 6.254], [6.976, 7.234, 6.693], [1.575, 9.826, 7.559], [3.947, 7.879, 3.449], [1.76, 7.278, 7.659], [4.143, 10.126, 2.314], [9.323, 8.511, 1.011], [4.635, 6.928, 1.181], [5.333, 3.14, 8.174], [9.626, 0.034, 7.311], [0.8, 1.62, 8.782], [3.449, 1.192, 7.669], [5.359, 0.824, 9.988], [8.964, 7.9, 4.419], [5.56, 5.152, 3.617], [7.107, 6.997, 10.564], [1.018, 8.755, 2.326], [3.331, 2.892, 9.98], [9.367, 7.702, 9.364], [0.413, 0.112, 1.052], [3.948, 7.945, 9.156], [1.949, 10.866, 3.434], [1.356, 4.404, 5.358], [6.869, 9.658, 2.212], [0.121, 4.302, 8.958], [0.031, 6.229, 0.22], [3.745, 5.986, 5.7], [6.861, 1.355, 3.814], [1.585, 1.139, 5.908]], "Ta": [[0.539, 3.034, 4.352], [10.873, 4.398, 10.78], [2.16, 5.669, 6.53], [5.223, 7.254, 10.388], [4.214, 10.841, 0.316], [8.583, 6.808, 5.875], [8.978, 6.817, 0.083], [9.138, 9.421, 8.369], [6.175, 3.446, 3.705], [3.108, 3.578, 1.86], [5.024, 3.718, 9.931], [0.842, 8.528, 6.141]], "Ti": [[2.974, 10.864, 6.234], [8.137, 2.952, 0.668], [2.33, 8.724, 8.945], [0.049, 10.709, 3.391], [5.336, 8.486, 2.222], [9.885, 4.001, 7.494], [8.241, 8.32, 2.786], [0.21, 9.186, 0.756]]}}, "structure_relaxed_by_dft": {"cubic_cell_side_angstrom": 10.897, "positions_angstrom": {"Ga": [[3.962, 5.928, 3.722], [6.16, 0.831, 5.243], [3.596, 0.834, 3.33], [0.216, 1.294, 7.13], [8.466, 5.093, 3.097], [6.434, 9.21, 6.776], [6.469, 3.126, 6.987], [2.56, 9.106, 3.442], [10.893, 0.998, 10.446], [5.263, 0.541, 8.321], [2.56, 2.609, 8.611], [7.663, 0.212, 2.475]], "O": [[6.475, 1.269, 7.144], [8.356, 6.585, 2.046], [1.147, 6.973, 5.226], [7.084, 3.07, 10.169], [10.356, 1.443, 3.946], [8.115, 5.4, 4.851], [9.15, 10.154, 3.032], [4.977, 5.311, 10.174], [6.915, 10.08, 5.26], [7.945, 4.04, 7.502], [0.126, 9.748, 4.932], [10.069, 5.764, 6.67], [3.999, 2.675, 3.411], [5.074, 3.353, 1.276], [6.268, 2.865, 5.159], [3.1, 4.982, 2.381], [4.268, 0.554, 5.093], [1.462, 3.866, 0.509], [4.774, 9.878, 7.402], [10.122, 10.285, 9.956], [8.867, 4.817, 0.201], [1.267, 8.373, 10.346], [6.624, 7.78, 3.608], [2.972, 10.229, 10.079], [7.428, 9.704, 8.349], [8.0, 1.186, 1.001], [5.116, 9.023, 0.354], [10.013, 2.568, 0.081], [3.362, 1.263, 1.405], [10.136, 4.278, 3.135], [7.581, 3.61, 2.339], [1.573, 2.743, 2.839], [9.959, 8.367, 6.935], [2.337, 4.203, 7.717], [2.65, 9.236, 5.37], [10.391, 2.814, 6.212], [7.172, 7.5, 6.698], [1.736, 9.728, 7.643], [3.806, 7.727, 3.392], [1.805, 7.19, 7.642], [4.174, 10.045, 2.451], [9.438, 8.475, 1.103], [5.233, 6.801, 1.487], [5.153, 3.409, 8.232], [9.782, 0.144, 7.424], [0.895, 1.699, 8.909], [3.546, 1.207, 7.881], [5.331, 0.905, 10.152], [9.238, 7.842, 4.363], [5.575, 5.033, 3.645], [7.153, 7.058, 10.281], [1.039, 8.808, 2.349], [3.381, 2.917, 10.29], [9.431, 7.806, 9.424], [0.414, 0.124, 1.157], [3.981, 7.694, 9.293], [1.942, 0.05, 3.494], [1.327, 4.356, 5.174], [6.944, 9.488, 1.963], [10.691, 4.285, 8.824], [10.851, 6.256, 0.172], [3.677, 5.766, 5.572], [6.382, 1.21, 3.32], [1.688, 1.09, 6.082]], "Ta": [[0.311, 3.16, 4.123], [10.765, 4.426, 10.656], [2.084, 5.579, 6.437], [5.326, 7.151, 10.554], [4.209, 10.732, 0.377], [8.698, 6.885, 5.843], [8.978, 6.87, 0.095], [9.259, 9.506, 8.398], [5.829, 3.267, 3.269], [2.995, 3.316, 1.578], [5.233, 3.48, 10.103], [0.953, 8.562, 6.164]], "Ti": [[3.073, 10.883, 6.43], [8.207, 2.875, 0.641], [2.396, 8.529, 8.988], [0.064, 10.735, 3.412], [5.398, 8.403, 2.446], [9.685, 4.139, 7.283], [8.262, 8.372, 2.876], [0.259, 9.196, 0.751]]}}, "run_times": ["melt and quench on the learned potential PET-MAD-S 1.6, 6 runs (96 to 97 atoms): 5,336 to 5,586 s each on 4 vCPUs (AMD EPYC).", "r²SCAN+rVV10 relaxation in VASP, 6 runs (96 to 97 atoms): 1,462 to 2,966 s each on 16 vCPUs (AMD EPYC, Intel Xeon).", "r²SCAN response to a field in VASP, 4 runs (96 to 97 atoms): 1,477 to 2,589 s each on 16 vCPUs (AMD EPYC, Intel Xeon).", "r²SCAN+rVV10 force constants in VASP, 4 runs (96 to 97 atoms): 1,020 to 2,153 s each on 16 vCPUs (AMD EPYC, Intel Xeon).", "r²SCAN+rVV10 elastic constants in VASP, 6 runs (96 to 97 atoms): 1,812 to 2,515 s each on 16 vCPUs (AMD EPYC, Intel Xeon).", "HSE06 levels in VASP, 4 runs (96 to 97 atoms): 228 to 449 s each on 16 vCPUs (AMD EPYC, Intel Xeon).", "r²SCAN optical spectrum in VASP, 4 runs (96 to 97 atoms): 672 to 1,589 s each on 16 vCPUs (AMD EPYC).", "r²SCAN response to a field in VASP (again, by damped steps, as the Born charges had missed their sum rule) (97 atoms): 1,890 s on 16 vCPUs (Intel Xeon)."]}